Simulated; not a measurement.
{"formula": "HfAu4Al2", "space_group": "R-3m", "property": "electric field gradients and quadrupole couplings", "method": {"name": "r²SCAN", "program": "dft", "known_error": "These runs use's own PAW data, which differ from the ground state's."}, "notes": ["The gradients are for atoms at rest. Vzz is the tensor's principal value of largest size. A coupling is the size of eQVzz/h, for the isotope's tabulated quadrupole moment Q (Stone, IAEA, INDC(NDS)-0833, 2021). A site's number counts its element's sites in the structure's order.", "Spin–orbit coupling is left out, which can move the gradients at and beside Hf and Au. In our tests it moved some heavy elements' by next to nothing, and Bi's in Bi₂Se₃ by over half."], "caution": "Some of these results are doubtful; see the notes after them.", "values": {"sites": {"Hf": {"Vzz_1e21_V_per_m2": -8.83, "asymmetry": 0.0, "isotope": "177Hf", "quadrupole_coupling_size_MHz": 720, "highest_NQR_line_MHz": 154}, "Au1": {"Vzz_1e21_V_per_m2": -8.31, "asymmetry": 0.0, "Vzz_axis": "along c (towards a neighbouring Al)", "isotope": "197Au", "quadrupole_coupling_size_MHz": 110, "highest_NQR_line_MHz": 55.0}, "Au2": {"Vzz_1e21_V_per_m2": 21.4, "asymmetry": 0.0, "Vzz_axis": "along c", "isotope": "197Au", "quadrupole_coupling_size_MHz": 282, "highest_NQR_line_MHz": 141}, "Al": {"Vzz_1e21_V_per_m2": 1.06, "asymmetry": 0.0, "isotope": "27Al", "quadrupole_coupling_size_MHz": 3.76, "highest_NQR_line_MHz": 1.13}}}, "structure": {"cell": {"a": 4.345, "c": 23.311}, "sites": [["Hf", "3a", 0, 0, 0], ["Au", "6c", 0, 0, 0.1318], ["Au", "6c", 0, 0, 0.3929], ["Al", "6c", 0, 0, 0.2443]], "relaxed_in": "r²SCAN", "starting_structure": "a calculated one from the Alexandria database"}, "ground_state": {"method": "r²SCAN", "program": "dft", "energy_above_hull_meV_per_atom": 72, "magnetic_order": "none"}, "notes_on_the_results": {"notes": ["By Löwdin's projections in the DFT code, Au1's d orbitals hold 9.65 electrons, and dxy + dx²−y² − (dxz + dyz)/2 − dz² is +0.05, with z along the axis of Vzz; Au2's d orbitals hold 9.56 electrons, and dxy + dx²−y² − (dxz + dyz)/2 − dz² is −0.09, with z along the axis of Vzz. These counts move charge from anions to cations, so they compare only between sites with like neighbours, and to about 0.03 electron. A positive imbalance makes Vzz more positive, but uneven p orbitals, which aren't counted, often outweigh it.", "The gradient at Au1 and Au2 is less sure than the known error says. Those of linear gold(I) were 11 to 38% too small, and those of square-planar gold(III) up to 1.9 mm/s off, most of all where the measured one is near zero.", "At Hf and Al, a coarser mesh of k-points may change the gradient by up to a quarter, or by 0.04 × 10²¹ V/m² where it is small."]}, "run_times": {"this_property": ["r²SCAN single point with electric field gradients (7 atoms, 4,000 k-points): 60 s on 4 vCPUs (Intel Xeon).", "r²SCAN single point with electric field gradients on a coarser k-mesh as a check (7 atoms, 1,728 k-points): 53 s on 4 vCPUs (Intel Xeon).", "r²SCAN single point (7 atoms, 864 k-points): 20 s on 4 vCPUs (AMD EPYC).", "Together these used 8.9 vCPU-minutes."]}}